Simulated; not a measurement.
{"formula": "GaTaO4", "space_group": "C2/m", "property": "refractive index and optical absorption", "method": {"name": "r²SCAN by independent particles, moved to HSE06's gap, without excitons, local fields, phonons or spin–orbit coupling", "program": "dft", "known_error": "In our tests on 54 crystals with direct gaps over 1.2 eV, it missed the refractive index measured below the gap by 3% on average, while Abbe numbers were about a quarter too high, and absorption near the edge was often only half the measured."}, "notes": ["The onsets share the error of HSE06's gap. In our tests on 35 oxides of early transition metals to which it gave over 4 eV, HSE06's gap was always wider than the measured one, mostly an edge of absorption, by 1.0 eV on average.", "Coordinates of k are in the reciprocal axes of the conventional cell.", "The remaining notes are on the crystal's structure and ground state.", "In a wide-gap oxide of Ti, V, Nb, Ta, Mo or W, the gap in r²SCAN is typically 0 to 15% below the measured edge of absorption, by our tests."], "caution": "The crystal's structure or ground state is in some doubt; see the notes after the results.", "values": {"refractive_index_at_long_wavelengths": 1.94, "electronic_permittivity": 3.76, "refractive_index_at_589_nm": 1.97, "refractive_index_at_589_nm_by_polarisation": {"at 9° from a": 1.94, "along b": 1.97, "nearly perpendicular to the ab plane": 2.01}, "birefringence_at_long_wavelengths": 0.059, "birefringence_at_589_nm": 0.063, "abbe_number": 41, "onset_of_direct_absorption_at_1_per_μm_eV": 6.25, "onset_above_band_gap_eV": 0.42, "onset_of_direct_absorption_at_10_per_μm_eV": 6.36, "direct_absorption_at_589_nm_per_μm": 0, "efficiency_of_an_ideal_solar_cell_0.5_μm_thick_by_direct_absorption_percent": 0.0}, "structure": {"cell": {"a": 12.488, "b": 3.803, "c": 6.599, "beta": 107.87}, "sites": [["Ga", "4i", 0.1964, 0, 0.3129], ["Ta", "4i", 0.1045, 0, 0.7286], ["O", "4i", 0.0548, 0, 0.3678], ["O", "4i", 0.1382, 0, 0.0154], ["O", "4i", 0.2583, 0, 0.6459], ["O", "4i", 0.3632, 0, 0.2989]], "relaxed_in": "r²SCAN", "starting_structure": "a calculated one from the Open Quantum Materials Database"}, "ground_state": {"method": "r²SCAN", "program": "dft", "energy_above_hull_meV_per_atom": 11, "magnetic_order": "none"}, "notes_on_the_results": {"notes": ["Every transition is moved up by 1.14 eV, which makes the least direct gap 6.13 eV, as in HSE06. The band gap in HSE06 is 5.82 eV, and without phonons nothing is absorbed between the two.", "The transition across r²SCAN's least direct gap, at a point near k = (0.97, 0.35, −0.45), is forbidden or nearly so: its Kane energy 2|p|²/m is under 0.01 eV. The first transition at that point whose mean Kane energy is 1 eV or more lies 0.37 eV higher.", "Some polarisation reaches 1 per μm at 6.23 eV, and at 6.32 eV all of them do, a spread of 0.08 eV. The first polarisation lies along b and the last at 41° from a, 90° apart.", "Up to 13 eV, the mean ε₂, smoothed, has peaks of 5.9 at 7.7 eV and 4.7 at 10.7 eV.", "The remaining notes are on the crystal's structure and ground state.", "The crystal lies 11 meV per atom above another structure of this formula, one built by analogy with a form of InTaO₄, in space group P2/c."]}, "run_times": {"this_property": ["HSE06 single point with band energies (12 atoms, 36 k-points, bands at 10 k-points): 19 s on 16 vCPUs (AMD EPYC).", "r²SCAN single point with independent-particle optics, 2 runs (12 atoms, 120 k-points): 17 s (1 k-point for the optics, 33 empty bands) and 7.2 min (44 empty bands) on 4 vCPUs (AMD EPYC).", "Together these used 35 vCPU-minutes."]}}